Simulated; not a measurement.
{"formula": "NaCdPO4", "space_group": "Pnma", "property": "lattice thermal conductivity", "of": {"temperature_K": 600}, "method": {"name": "the phonons' Boltzmann equation with three-phonon, four-phonon and isotope scattering, and wave-like tunnelling between branches, on forces from r²SCAN", "program": "The DFT code, phono3py 4.13 and FourPhonon 1.3, with our own scripts for the force constants", "known_error": "In our test of r²SCAN near 300 K on 7 crystals with such strongly damped phonons, it was typically a factor of 1.4 from the measured value, and mostly too low."}, "notes": ["The conductivity is a mean over directions, for the perfect lattice as it is at 0 K, whether or not that survives to this temperature.", "The force constants were fitted to the forces in 50 randomly displaced supercells, with Born charges found by perturbation theory with r²SCAN.", "The strongest bonds set the cubic forces' share, which says little of a loosely held atom.", "The carriers' medians are weighted by the heat that each mode carries, and that of the free path needn't be the product of the other two. These medians follow whichever modes still carry the heat, so more scattering can raise them.", "Branches are counted from the lowest at each wavevector.", "The phonons' mesh has 189 wavevectors, and a listed mode's share of the heat is that of all its equivalent wavevectors together. The modes nearest Γ also stand for the longer waves that the mesh misses, so their shares, and those of the lowest frequencies, depend on the mesh. The four-phonon rates are sampled at random, so the lifetime and share of a mode that is scattered mostly that way can be far off.", "Tunnelling between branches is in the conductivity, and is left out of the shares of the heat and of the medians.", "An element's sites are numbered in the order in which the structure lists them.", "Wavevectors q are in the reciprocal axes of the conventional cell.", "The remaining notes are on the crystal's structure and ground state.", "The gap in r²SCAN is typically 20 to 30% too narrow, by our tests."], "caution": "Some of these results are doubtful; see the notes after them.", "values": {"conductivity_W_per_m_K": 1.6, "conductivity_by_axis_W_per_m_K": {"a": 1.3, "b": 1.9, "c": 1.6}, "isotopically_pure_conductivity_W_per_m_K": 1.6, "conductivity_in_100_nm_grains_W_per_m_K": 1.4, "conductivity_by_axis_within_one_100_nm_grain_W_per_m_K": {"a": 1.2, "b": 1.7, "c": 1.4}, "frequency_below_which_heat_is_carried_in_100_nm_grains_cm-1": {"50%": 60, "90%": 223}, "percent_of_heat_by_the_lowest_three_branches_in_100_nm_grains": 61, "lattice_thermal_diffusivity_mm2_per_s": 0.55, "isochoric_heat_capacity_MJ_per_m3_K": 2.9, "heat_carriers": {"median_free_path_nm": 8.2, "median_speed_km_per_s": 2.5, "median_lifetime_ps": 3.0, "percent_of_heat_capacity_that_carries_half_the_heat": 0.69}, "frequency_below_which_heat_is_carried_cm-1": {"50%": 52, "90%": 194}, "percent_of_heat_by_frequency_cm-1": {"0 to 100": 79, "100 to 200": 11, "200 to 300": 3, "300 to 400": 0, "400 to 500": 0, "500 to 600": 1, "over 600": 5}, "percent_of_heat_by_branch": {"1": 30, "2": 19, "3": 18, "4": 4, "5": 5, "6": 2, "7 to 84": 23}, "modes_that_carry_the_most_heat": [{"branch": 3, "at": "q = (0, 1/7, 0)", "equivalent_wavevectors": 2, "frequency_cm-1": 42, "speed_km_per_s": 5.5, "lifetime_ps": 9.4, "percent_of_heat": 4.8}, {"branch": 3, "at": "q = (0, 0, 1/9)", "equivalent_wavevectors": 2, "frequency_cm-1": 41, "speed_km_per_s": 5.3, "lifetime_ps": 9.0, "percent_of_heat": 4.3}, {"branch": 1, "at": "q = (1/3, 0, 1/9)", "equivalent_wavevectors": 4, "frequency_cm-1": 34, "speed_km_per_s": 2.6, "lifetime_ps": 16, "percent_of_heat": 4.2}, {"branch": 1, "at": "q = (0, 1/7, 1/9)", "equivalent_wavevectors": 4, "frequency_cm-1": 31, "speed_km_per_s": 2.9, "lifetime_ps": 14, "percent_of_heat": 3.9}, {"branch": 1, "at": "q = (0, 1/7, 0)", "equivalent_wavevectors": 2, "frequency_cm-1": 22, "speed_km_per_s": 2.9, "lifetime_ps": 23, "percent_of_heat": 3.4}, {"branch": 2, "at": "q = (1/3, 1/7, 1/9)", "equivalent_wavevectors": 8, "frequency_cm-1": 43, "speed_km_per_s": 2.7, "lifetime_ps": 5.2, "percent_of_heat": 2.5}, {"branch": 1, "at": "q = (1/3, 1/7, 0)", "equivalent_wavevectors": 4, "frequency_cm-1": 32, "speed_km_per_s": 2.5, "lifetime_ps": 9.8, "percent_of_heat": 2.5}, {"branch": 1, "at": "q = (1/3, 1/7, 1/9)", "equivalent_wavevectors": 8, "frequency_cm-1": 38, "speed_km_per_s": 2.5, "lifetime_ps": 5.4, "percent_of_heat": 2.4}], "heat_capacity_weighted_anharmonic_linewidth_percent_of_frequency": 7.2, "cubic_forces_at_classical_thermal_displacements_percent_of_harmonic": 20, "four_phonon_percent_of_heat_carrying_phonons_scattering": 16, "tunnelling_percent_of_conductivity": 30}, "structure": {"cell": {"a": 10.86, "b": 6.512, "c": 5.042}, "sites": [["Na", "4a", 0, 0, 0], ["Cd", "4c", 0.2149, 0.25, 0.4825], ["P", "4c", 0.3975, 0.25, 0.9302], ["O", "4c", 0.0306, 0.25, 0.677], ["O", "4c", 0.3946, 0.25, 0.234], ["O", "8d", 0.1698, 0.5615, 0.3065]], "relaxed_in": "r²SCAN", "starting_structure": "a calculated one from the Materials Project"}, "ground_state": {"method": "r²SCAN", "program": "dft", "energy_above_hull_meV_per_atom": 0, "magnetic_order": "none"}, "notes_on_the_results": {"notes": ["The conductivity would be 18% higher without four-phonon scattering, and unchanged in the relaxation-time approximation.", "Our own correction for the longest sound waves, which phono3py's mesh samples poorly, gives 11% of the conductivity.", "The grains' walls are taken to scatter every phonon. The conductivity in grains includes 0.48 W/(m K) of tunnelling, which was calculated again with the walls' scattering added to the modes' widths. The values by axis within one grain include tunnelling.", "Tunnelling isn't calculated again for the mean values without four-phonon scattering and with one isotope of each element, but is held at 0.48 W/(m K).", "By the fitted force constants, the lowest optical mode at Γ is 68 cm⁻¹, moving the atoms mostly along b, with 37% of its kinetic energy on Cd, 32% on Na and 21% on O (11% on O1); and the lowest mode of the waves that double the cell, at q = (1/2, 0, 0), is 42 cm⁻¹, moving the atoms mostly along b, with 53% of its kinetic energy on Cd, 25% on O (13% on O3), 12% on P and 10% on Na. A mode can be low because its atoms are heavy, so these shares needn't show which atom is held most loosely.", "At 600 K its phonons are strongly damped. Heat then also shifts their frequencies, which is left out, and can change the value by a third or more.", "A separate calculation of its harmonic spectrum, by frozen waves, found no imaginary mode at its own wavevectors."]}, "run_times": {"this_property": ["Drawing of randomly displaced supercells: 2 s on 4 vCPUs (Intel Xeon).", "r²SCAN single point, 48 runs: from 9 s (140 atoms, 1 k-point) to 37 s (140 atoms, 6 k-points) on 16 vCPUs, summing to 13 min.", "r²SCAN single point, 6 runs: from 16 s (84 atoms, 2 k-points) to 20 s (112 atoms, 1 k-point) on 4 vCPUs (AMD EPYC), summing to 1.8 min.", "r²SCAN DFPT permittivity and Born charges with their ground state (28 atoms, 36 k-points, further k-points of its own for the field's response): 31 s on 16 vCPUs (AMD EPYC).", "phono3py and FourPhonon, phonon Boltzmann transport with three-phonon scattering and randomly sampled four-phonon processes, after a fit of force constants to given forces (28 atoms, 189 three-phonon q-points): 5.4 min on 16 vCPUs (AMD EPYC).", "Together these used 5.1 vCPU-hours."]}}